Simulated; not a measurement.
{"material": "SrSn₀.₅Ti₀.₅O₃/LaGa₀.₅In₀.₅O₃ on KTaO₃(001)", "family": "junctions of perovskite oxides", "design": {"substrate": "KTaO3", "face": "001", "first": "SrSn0.5Ti0.5O3", "second": "LaGa0.5In0.5O3"}, "junction": "SrSn₀.₅Ti₀.₅O₃/LaGa₀.₅In₀.₅O₃ on KTaO₃(001)", "structure": "perovskite", "substrate": "KTaO₃", "face": "(001)", "method": {"program": "dft", "version": "0.2.0 for most permittivities and relaxations of superlattices", "settings": "PAW at 520 eV. Each layer is relaxed in r²SCAN as a strained bulk crystal. Its band edges are those of a dielectric-dependent hybrid, which is PBE0 with its share of exact exchange set once to the inverse of the layer's electronic permittivity in r²SCAN. r²SCAN adds the shifts from a finer k-mesh and from spin–orbit coupling. The potentials at the atoms of an r²SCAN superlattice line up the two layers, whose middles are held while the interfaces relax, and the barriers are the mean of its two interfaces'."}, "check_against_measurements": {"summary": "The barrier for holes was compared with five measured junctions (Schafranek et al., 2011; Treske et al., 2015; Baniecki et al., 2017; Kim et al., 2019; Hoffmann et al., 2026), which are too few for a verdict. Two of the five are photoemission values that their authors think 0.3 and 0.4 eV too small, and two more junctions were left out since laboratories disagree. Its mean error was 0.58 eV in a value, more than the measured values' mean size of 0.34 eV, and 0.43 eV in a change between two junctions, which beats predicting no change (0.73 eV) only through one of the five. Two barriers calculated as 1.1 eV were measured as 0.16 and 0.30 eV, and one calculated as −0.54 eV as 0.15 eV. HSE06, which hadn't been chosen beforehand, did better on the same five, with 0.37 eV in a value and 0.16 eV in a change. The barrier for electrons did worse than predicting no change, with a mean error of 1.2 eV on six junctions, whose values were derived from valence offsets and gaps, or from tunnelling fits that their authors call underestimates (Kim et al., 2017 and 2019; Cho et al., 2021). Alloys and the gaps are unchecked.", "properties": {"barrier for holes": {"bar": "missed, with too few cases, an error in a change of 0.43 eV, against a bar of 0.35 and 0.73 for predicting no change, and an error in a value of 0.58 eV, against a bar of 0.17", "least_change_taken_as_resolved": "0.75 eV"}}, "failed": {"barrier for electrons": "an error in a change of 0.83 eV, against a bar of 0.13 and 0.27 for predicting no change"}}, "warnings": "An alloy is one small ordered cell, the interfaces are undoped, and the atoms don't vibrate. Whether a layer could be grown, or would relax its strain, separate or take another structure, is untested. Each bulk layer keeps a centre of inversion, so a ferroelectric is calculated unpolarised. The superlattice's free planes can polarise. In five junctions with a titanate, barring their moves in the plane changed the r²SCAN line-up by up to 0.05 eV. Relaxed in the DFT code's r²SCAN, eleven alloys' lattice constants lay from 0.1% below to 0.8% above the interpolated ones, so an alloy's strains can be out by that much. Two B cations in equal amounts are in rock-salt order, whose gap may be far from a random alloy's. The layers share an AO plane at one interface and a BO₂ plane at the other, and the barriers are the mean of the two. Those planes leave no charge even where the cations' valences differ, so any electron gas is left out.", "definitions": "The barrier for electrons is the second layer's conduction edge less the first's, and that for holes is the first's valence edge less the second's. Of the four methods, the last is the result, and the only one that the check against measurements speaks of. The substrate only sets the lattice in the plane. Strain is positive under tension, against a lattice that in an alloy is interpolated linearly between calculated ones.", "barriers_from_the_first_layer_into_the_second_eV": {"r²SCAN": {"electrons": 0.621, "holes": -0.186}, "HSE06": {"electrons": 0.463, "holes": -0.262}, "dielectric-dependent hybrid": {"electrons": 0.443, "holes": -0.261}, "that hybrid with spin–orbit coupling": {"electrons": 0.447, "holes": -0.264}}, "calculated_alignment": "staggered (type II)", "layers": [{"material": "SrSn₀.₅Ti₀.₅O₃", "is_an_ordered_model_of_an_alloy": true, "strains_along_the_cell_vectors_in_the_plane_percent": [0.36, 0.36], "principal_strains_in_the_plane_percent": [0.36, 0.36], "strain_along_the_growth_percent": -0.35, "mean_bonds_A": {"Sn–O": 2.052, "Ti–O": 1.962}, "mean_B_O_B_angles_degrees": {"in the plane": 166.2, "across the plane": 163.4}, "electronic_permittivity_r2scan": 4.55, "share_of_exact_exchange": 0.22, "orbitals_of_the_edges_r2scan": {"valence": {"O 2p": 0.997}, "conduction": {"O 2s": 0.093, "O 2p": 0.078, "Sn 5s": 0.178, "Ti 3d": 0.646}}, "gap_eV": {"r²SCAN": 3.6, "HSE06": 4.728, "dielectric-dependent hybrid": 5.19, "that hybrid with spin–orbit coupling": 5.191}, "structure_before_relaxing_A": {"symbols": ["O", "O", "O", "O", "O", "O", "O", "O", "O", "O", "O", "O", "Sn", "Ti", "Ti", "Sn", "Sr", "Sr", "Sr", "Sr"], "cell": [[5.643, 0.0, 0.0], [0.0, 5.643, 0.0], [0.0, 0.0, 7.936076]], "positions": [[1.269675, 1.551825, -0.19838], [4.091175, 1.269675, 0.19838], [1.551825, 4.373325, -0.19838], [4.373325, 4.091175, 0.19838], [0.282181, 0.0, 1.984019], [2.539319, 2.8215, 1.984019], [1.269675, 1.551825, 4.166418], [4.091175, 1.269675, 3.769658], [1.551825, 4.373325, 4.166418], [4.373325, 4.091175, 3.769658], [-0.282181, 0.0, 5.952057], [3.103681, 2.8215, 5.952057], [0.0, 0.0, 0.0], [2.8215, 2.8215, 0.0], [0.0, 0.0, 3.968038], [2.8215, 2.8215, 3.968038], [2.8215, 0.0, 1.984019], [0.0, 2.8215, 1.984019], [2.8215, 0.0, 5.952057], [0.0, 2.8215, 5.952057]]}, "structure_after_relaxing_A": {"symbols": ["O", "O", "O", "O", "O", "O", "O", "O", "O", "O", "O", "O", "Sn", "Ti", "Ti", "Sn", "Sr", "Sr", "Sr", "Sr"], "cell": [[5.643, 0.0, 0.0], [0.0, 5.643, 0.0], [-0.007368, 0.0, 7.925453]], "positions": [[1.353115, 1.524858, 7.716053], [4.116224, 1.357916, 0.211437], [1.519408, 4.285084, 7.714016], [4.282517, 4.118142, 0.2094], [0.285483, 0.023238, 2.027443], [2.532333, 2.844738, 1.935283], [1.29104, 1.463584, 4.174163], [4.178299, 1.296642, 3.753327], [1.457333, 4.346358, 4.172126], [4.344592, 4.179416, 3.75129], [5.350149, -0.023238, 5.89801], [3.103299, 2.798262, 5.99017], [0.0, 0.0, -0.0], [2.8215, 2.8215, 0.0], [-0.003684, 0.0, 3.962726], [2.817816, 2.8215, 3.962726], [2.835832, -0.058301, 1.980848], [-0.018016, 2.763199, 1.981879], [2.7998, 0.058301, 5.944605], [0.010648, 2.879801, 5.943574]]}}, {"material": "LaGa₀.₅In₀.₅O₃", "is_an_ordered_model_of_an_alloy": true, "strains_along_the_cell_vectors_in_the_plane_percent": [-0.55, -0.55], "principal_strains_in_the_plane_percent": [-0.55, -0.55], "strain_along_the_growth_percent": 0.77, "mean_bonds_A": {"In–O": 2.151, "Ga–O": 1.994}, "mean_B_O_B_angles_degrees": {"in the plane": 150.6, "across the plane": 150.4}, "electronic_permittivity_r2scan": 4.55, "share_of_exact_exchange": 0.22, "orbitals_of_the_edges_r2scan": {"valence": {"O 2p": 0.943, "In 4d": 0.029, "Ga 3d": 0.017, "La 4f": 0.008}, "conduction": {"O 2s": 0.257, "O 2p": 0.146, "In 5s": 0.24, "Ga 4s": 0.155, "La 5s": 0.02, "La 6s": 0.161, "La 5d": 0.005, "La 4f": 0.015}}, "gap_eV": {"r²SCAN": 4.035, "HSE06": 4.928, "dielectric-dependent hybrid": 5.372, "that hybrid with spin–orbit coupling": 5.373}, "structure_before_relaxing_A": {"symbols": ["O", "O", "O", "O", "O", "O", "O", "O", "O", "O", "O", "O", "In", "Ga", "Ga", "In", "La", "La", "La", "La"], "cell": [[5.643, 0.0, 0.0], [0.0, 5.643, 0.0], [0.0, 0.0, 8.050419]], "positions": [[1.269675, 1.551825, -0.201267], [4.091175, 1.269675, 0.201267], [1.551825, 4.373325, -0.201267], [4.373325, 4.091175, 0.201267], [0.282141, 0.0, 2.012605], [2.539359, 2.8215, 2.012605], [1.269675, 1.551825, 4.226476], [4.091175, 1.269675, 3.823943], [1.551825, 4.373325, 4.226476], [4.373325, 4.091175, 3.823943], [-0.282141, 0.0, 6.037814], [3.103641, 2.8215, 6.037814], [0.0, 0.0, 0.0], [2.8215, 2.8215, 0.0], [0.0, 0.0, 4.02521], [2.8215, 2.8215, 4.02521], [2.8215, 0.0, 2.012605], [0.0, 2.8215, 2.012605], [2.8215, 0.0, 6.037814], [0.0, 2.8215, 6.037814]]}, "structure_after_relaxing_A": {"symbols": ["O", "O", "O", "O", "O", "O", "O", "O", "O", "O", "O", "O", "In", "Ga", "Ga", "In", "La", "La", "La", "La"], "cell": [[5.643, 0.0, 0.0], [0.0, 5.643, 0.0], [-0.073667, 0.0, 8.085976]], "positions": [[1.168859, 1.698842, 7.690075], [3.927428, 1.223163, 0.405748], [1.641905, 4.419837, 7.680228], [4.400473, 3.944158, 0.395901], [0.496542, 0.138172, 2.102089], [2.288124, 2.959672, 1.940899], [1.069094, 1.598337, 4.448736], [4.027193, 1.122658, 3.647087], [1.54214, 4.520342, 4.438889], [4.500239, 4.044663, 3.63724], [5.072791, -0.138172, 5.983887], [3.281209, 2.683328, 6.145077], [0.0, 0.0, -0.0], [2.8215, 2.8215, -0.0], [-0.036834, 0.0, 4.042988], [2.784666, 2.8215, 4.042988], [2.860622, -0.219989, 2.011699], [-0.075956, 2.601511, 2.031289], [2.708711, 0.219989, 6.074277], [0.002289, 3.041489, 6.054687]]}}], "superlattice": {"thicknesses_A": {"LaGa₀.₅In₀.₅O₃": 22.2, "SrSn₀.₅Ti₀.₅O₃": 25.8}, "atoms_held": [1, 3, 6, 8, 11, 14, 17, 20, 23, 26, 29, 31, 34, 36, 39, 42, 45, 48, 51, 53, 56, 59, 63, 66, 70, 73, 76, 79, 82, 85, 89, 92, 95, 98, 102, 105, 108, 111, 115, 118], "structure_before_relaxing_A": {"symbols": ["O", "O", "O", "O", "O", "O", "O", "O", "O", "O", "O", "O", "O", "O", "O", "O", "O", "O", "O", "O", "O", "O", "O", "O", "O", "O", "O", "O", "O", "O", "O", "O", "O", "In", "In", "In", "Ga", "Ga", "Ga", "Ga", "Ga", "In", "In", "In", "La", "La", "La", "La", "La", "La", "La", "La", "La", "La", "La", "O", "O", "O", "O", "O", "O", "O", "O", "O", "O", "O", "O", "O", "O", "O", "O", "O", "O", "O", "O", "O", "O", "O", "O", "O", "O", "O", "O", "O", "O", "O", "O", "O", "O", "O", "O", "O", "O", "O", "Sn", "Sn", "Sn", "Ti", "Ti", "Ti", "Ti", "Ti", "Ti", "Ti", "Sn", "Sn", "Sn", "Sr", "Sr", "Sr", "Sr", "Sr", "Sr", "Sr", "Sr", "Sr", "Sr", "Sr", "Sr", "Sr"], "cell": [[5.643, 0.0, 0.0], [0.0, 5.643, 0.0], [-0.22653, 0.0, 47.994156]], "positions": [[1.015996, 1.698842, 47.598255], [1.168859, 1.698842, 7.690075], [1.095192, 1.698842, 15.776051], [3.853761, 1.223163, 8.491724], [3.780094, 1.223163, 16.5777], [1.489042, 4.419837, 47.588408], [1.641905, 4.419837, 7.680228], [1.568238, 4.419837, 15.766204], [4.326806, 3.944158, 8.481877], [4.253139, 3.944158, 16.567853], [0.496542, 0.138172, 2.102089], [0.422875, 0.138172, 10.188065], [0.349208, 0.138172, 18.274041], [2.288124, 2.959672, 1.940899], [2.214457, 2.959672, 10.026875], [2.14079, 2.959672, 18.112851], [1.069094, 1.598337, 4.448736], [0.995427, 1.598337, 12.534712], [0.92176, 1.598337, 20.620688], [4.027193, 1.122658, 3.647087], [3.953526, 1.122658, 11.733063], [3.879859, 1.122658, 19.819039], [1.54214, 4.520342, 4.438889], [1.468473, 4.520342, 12.524865], [1.394806, 4.520342, 20.610841], [4.500239, 4.044663, 3.63724], [4.426572, 4.044663, 11.723216], [4.352905, 4.044663, 19.809192], [5.072791, 5.504828, 5.983887], [4.999124, 5.504828, 14.069863], [3.281209, 2.683328, 6.145077], [3.207542, 2.683328, 14.231053], [3.133875, 2.683328, 22.317029], [0.0, -0.0, 0.0], [5.569333, -0.0, 8.085976], [5.495666, -0.0, 16.171952], [2.747833, 2.8215, 8.085976], [2.674166, 2.8215, 16.171952], [5.606166, -0.0, 4.042988], [5.532499, -0.0, 12.128964], [5.458832, -0.0, 20.21494], [2.784666, 2.8215, 4.042988], [2.710999, 2.8215, 12.128964], [2.637332, 2.8215, 20.21494], [2.860622, 5.423011, 2.011699], [2.786955, 5.423011, 10.097675], [2.713288, 5.423011, 18.183651], [5.567044, 2.601511, 2.031289], [5.493377, 2.601511, 10.117265], [5.41971, 2.601511, 18.203241], [2.708711, 0.219989, 6.074277], [2.635044, 0.219989, 14.160253], [0.002289, 3.041489, 6.054687], [5.571622, 3.041489, 14.140663], [5.497955, 3.041489, 22.226639], [1.156057, 1.524858, 24.008397], [1.148689, 1.524858, 31.93385], [1.141321, 1.524858, 39.859303], [3.911798, 1.357916, 24.429234], [3.90443, 1.357916, 32.354687], [3.897062, 1.357916, 40.28014], [4.116224, 1.357916, 0.211437], [1.32235, 4.285084, 24.00636], [1.314982, 4.285084, 31.931813], [1.307614, 4.285084, 39.857266], [4.078091, 4.118142, 24.427197], [4.070723, 4.118142, 32.35265], [4.063355, 4.118142, 40.278103], [4.282517, 4.118142, 0.2094], [0.081057, 0.023238, 26.24524], [0.073689, 0.023238, 34.170693], [0.066321, 0.023238, 42.096146], [2.327907, 2.844738, 26.15308], [2.320539, 2.844738, 34.078533], [2.313171, 2.844738, 42.003986], [1.086614, 1.463584, 28.39196], [1.079246, 1.463584, 36.317413], [1.071878, 1.463584, 44.242866], [3.973873, 1.296642, 27.971124], [3.966505, 1.296642, 35.896577], [3.959137, 1.296642, 43.82203], [1.252907, 4.346358, 28.389923], [1.245539, 4.346358, 36.315376], [1.238171, 4.346358, 44.240829], [4.140166, 4.179416, 27.969087], [4.132798, 4.179416, 35.89454], [4.12543, 4.179416, 43.819993], [5.153091, 5.619762, 22.190354], [5.145723, 5.619762, 30.115807], [5.138355, 5.619762, 38.04126], [5.130987, 5.619762, 45.966713], [2.898873, 2.798262, 30.207967], [2.891505, 2.798262, 38.13342], [2.884137, 2.798262, 46.058873], [5.438574, -0.0, 24.217797], [5.431206, -0.0, 32.14325], [5.423838, -0.0, 40.068703], [2.617074, 2.8215, 24.217797], [2.609706, 2.8215, 32.14325], [2.602338, 2.8215, 40.068703], [2.8215, 2.8215, 0.0], [5.43489, -0.0, 28.180523], [5.427522, -0.0, 36.105976], [5.420154, -0.0, 44.031429], [2.61339, 2.8215, 28.180523], [2.606022, 2.8215, 36.105976], [2.598654, 2.8215, 44.031429], [2.631406, 5.584699, 26.198645], [2.624038, 5.584699, 34.124098], [2.61667, 5.584699, 42.049551], [5.420558, 2.763199, 26.199676], [5.41319, 2.763199, 34.125129], [5.405822, 2.763199, 42.050582], [2.602742, 0.058301, 22.236949], [2.595374, 0.058301, 30.162402], [2.588006, 0.058301, 38.087855], [2.580638, 0.058301, 46.013308], [5.449222, 2.879801, 30.161371], [5.441854, 2.879801, 38.086824], [-0.208514, 2.879801, 46.012277]]}, "structure_after_relaxing_A": {"symbols": ["O", "O", "O", "O", "O", "O", "O", "O", "O", "O", "O", "O", "O", "O", "O", "O", "O", "O", "O", "O", "O", "O", "O", "O", "O", "O", "O", "O", "O", "O", "O", "O", "O", "In", "In", "In", "Ga", "Ga", "Ga", "Ga", "Ga", "In", "In", "In", "La", "La", "La", "La", "La", "La", "La", "La", "La", "La", "La", "O", "O", "O", "O", "O", "O", "O", "O", "O", "O", "O", "O", "O", "O", "O", "O", "O", "O", "O", "O", "O", "O", "O", "O", "O", "O", "O", "O", "O", "O", "O", "O", "O", "O", "O", "O", "O", "O", "O", "Sn", "Sn", "Sn", "Ti", "Ti", "Ti", "Ti", "Ti", "Ti", "Ti", "Sn", "Sn", "Sn", "Sr", "Sr", "Sr", "Sr", "Sr", "Sr", "Sr", "Sr", "Sr", "Sr", "Sr", "Sr", "Sr"], "cell": [[5.643, 0.0, 0.0], [0.0, 5.643, 0.0], [-0.22653, 0.0, 47.994156]], "positions": [[1.016534, 1.705415, 47.785099], [1.168859, 1.698842, 7.690075], [1.090704, 1.699715, 15.76852], [3.853761, 1.223163, 8.491724], [3.7723, 1.213162, 16.579629], [1.508498, 4.414468, 47.77587], [1.641905, 4.419837, 7.680228], [1.569737, 4.420702, 15.763706], [4.326806, 3.944158, 8.481877], [4.25512, 3.939491, 16.57479], [0.475625, 0.126599, 2.123535], [0.422875, 0.138172, 10.188065], [0.338628, 0.130697, 18.263096], [2.325253, 2.935614, 1.966355], [2.214457, 2.959672, 10.026875], [2.149909, 2.946744, 18.097786], [1.068618, 1.604499, 4.449432], [0.995427, 1.598337, 12.534712], [0.890042, 1.610593, 20.565395], [4.026748, 1.129863, 3.656895], [3.953526, 1.122658, 11.733063], [3.888126, 1.11546, 19.842843], [1.546542, 4.525875, 4.440353], [1.468473, 4.520342, 12.524865], [1.335154, 4.451, 20.552413], [4.497056, 4.046369, 3.646514], [4.426572, 4.044663, 11.723216], [4.333273, 4.036709, 19.868184], [5.073669, 5.506139, 5.986238], [4.999124, 5.504828, 14.069863], [3.284324, 2.683385, 6.155844], [3.207542, 2.683328, 14.231053], [3.049915, 2.780131, 22.335185], [-0.004987, -0.026916, 0.01081], [5.569333, 0.0, 8.085976], [5.492583, 7.5e-05, 16.169809], [2.747833, 2.8215, 8.085976], [2.675239, 2.817539, 16.171201], [5.600592, 0.000366, 4.050951], [5.532499, 0.0, 12.128964], [5.477913, -0.006451, 20.208503], [2.790843, 2.827085, 4.06762], [2.710999, 2.8215, 12.128964], [2.619894, 2.792724, 20.200027], [2.845015, 5.440333, 2.02222], [2.786955, 5.423011, 10.097675], [2.708213, 5.415685, 18.195544], [5.570135, 2.597664, 2.040157], [5.493377, 2.601511, 10.117265], [5.423447, 2.605666, 18.21642], [2.709087, 0.220675, 6.081491], [2.635044, 0.219989, 14.160253], [0.004139, 3.041968, 6.06058], [5.571622, 3.041489, 14.140663], [5.493913, 3.025567, 22.153687], [1.066881, 1.623108, 23.920907], [1.148689, 1.524858, 31.93385], [1.143022, 1.522395, 39.847858], [3.851623, 1.328281, 24.493738], [3.90443, 1.357916, 32.354687], [3.897026, 1.360804, 40.274588], [3.951229, 1.266633, 0.408741], [1.338533, 4.326539, 23.943474], [1.314982, 4.285084, 31.931813], [1.303249, 4.281498, 39.847216], [4.114102, 4.089892, 24.484405], [4.070723, 4.118142, 32.35265], [4.057609, 4.120939, 40.273161], [4.364383, 3.951047, 0.409561], [0.108773, 0.04741, 26.23307], [0.073689, 0.023238, 34.170693], [0.075408, 0.028189, 42.08704], [2.296653, 2.858999, 26.157485], [2.320539, 2.844738, 34.078533], [2.300538, 2.844678, 41.996349], [1.094483, 1.457998, 28.404438], [1.079246, 1.463584, 36.317413], [1.064879, 1.482973, 44.256025], [3.982837, 1.305125, 27.969001], [3.966505, 1.296642, 35.896577], [3.949422, 1.299807, 43.793735], [1.246234, 4.344196, 28.395018], [1.245539, 4.346358, 36.315376], [1.255111, 4.358282, 44.25094], [4.136729, 4.190462, 27.9607], [4.132798, 4.179416, 35.89454], [4.130161, 4.168961, 43.785961], [5.044361, 5.528842, 22.212723], [5.143106, 5.62094, 30.113749], [5.138355, 5.619762, 38.04126], [5.081275, 5.590765, 45.915813], [2.902505, 2.802726, 30.205515], [2.891505, 2.798262, 38.13342], [2.934289, 2.761043, 46.071693], [5.426604, 0.034712, 24.208085], [5.431206, 0.0, 32.14325], [5.423479, -0.000409, 40.068487], [2.660425, 2.845128, 24.215955], [2.609706, 2.8215, 32.14325], [2.598887, 2.820487, 40.065327], [2.754821, 2.813166, -0.015554], [5.440167, 0.003151, 28.182341], [5.427522, 0.0, 36.105976], [5.402699, 0.011157, 44.038037], [2.613843, 2.822579, 28.178701], [2.606022, 2.8215, 36.105976], [2.598786, 2.830435, 44.021847], [2.635664, 5.571525, 26.228419], [2.624038, 5.584699, 34.124098], [2.61274, 5.582195, 42.033402], [5.427832, 2.75742, 26.218385], [5.41319, 2.763199, 34.125129], [5.402842, 2.761302, 42.032505], [2.573602, 0.148979, 22.191697], [2.595785, 0.058442, 30.168789], [2.588006, 0.058301, 38.087855], [2.570087, 0.107943, 45.967548], [5.449923, 2.879887, 30.166438], [5.441854, 2.879801, 38.086824], [-0.208036, 2.932675, 45.965744]]}}, "run_times": ["r²SCAN relaxation of a strained layer in the DFT code, 4 runs (20 atoms): 41 to 102 s each on 16 vCPUs (AMD EPYC).", "r²SCAN bands and permittivity of a strained layer in the DFT code, 2 runs (20 atoms): 66 to 79 s each on 16 vCPUs (AMD EPYC).", "r²SCAN, HSE06, dielectric-dependent hybrid and spin–orbit levels of a strained layer in the DFT code, 2 runs (20 atoms): 148 to 211 s each on 16 vCPUs (AMD EPYC, Intel Xeon).", "r²SCAN relaxation of the superlattice (120 atoms): 361 s on 16 vCPUs (AMD EPYC)."]}